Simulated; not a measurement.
{"formula": "Rb2Te3", "space_group": "Pnma", "property": "point defect", "of": {"defect": "Se on Te's site", "site": ["Te", "4c", 0.0139, 0.25, 0.7024]}, "method": {"name": "HSE06 supercell at one k-point, with the atoms held where r²SCAN+rVV10 left them after a search in PBEsol, and corrected for its size", "program": "VASP 6.6.1, with our DFT code for the band gap and the permittivities, and pydefect 0.10.1 for the correction"}, "notes": ["Charges from +2 to −2 were calculated, in a supercell of 60 atoms whose images lie 10.6 Å apart. There, at one mean-value k-point, away from Γ, VASP relaxed 18 defect structures with PBEsol, and then, with r²SCAN+rVV10, the best at each charge that the defect held. A relaxation stops, often at its first step in the second functional, once it is predicted to gain under 4 meV more in the first or 8 meV in the second, and that gain is counted. One that runs out of steps may have up to 50 meV left. The size correction (after Kumagai and Oba) uses a static permittivity of 5.3 to 17.6 by axis. Of three sites it is on the one that is lowest at a charge of 0, by 0.00 and 0.25 eV in PBEsol. Its other charges were started only there, and on another site its levels may differ.", "VASP then ran HSE06 on three of the defect's structures and on the perfect cell, with the atoms held. Those are the states that were stable in r²SCAN or might become so, and the hybrid hasn't tested any other charge. The valence-band top is the perfect cell's highest level, moved by r²SCAN's step from its k-point to the true top, and the gap of 1.4 eV is HSE06's by our DFT code. These values leave out spin–orbit coupling, which hardly changes the ground state's gap.", "An electron that might trap itself beside it wasn't sought. Only the nearest neighbours are listed, so longer bonds may be left out.", "The remaining notes are on the crystal's structure and ground state.", "Without spin–orbit coupling, a narrow gap in r²SCAN+rVV10 of a compound of Sb, Te, Hg or Tl can be too wide as well as too narrow."], "caution": "Some of these results are doubtful; see the notes after them.", "values": {"host_band_gap_eV": 1.39, "stable_charges": [0, -2], "transition_levels": [{"charges": "0/-2", "above_valence_band_eV": 1.36, "below_conduction_band_eV": 0.03}]}, "structure": {"cell": {"a": 16.203, "b": 10.618, "c": 4.646}, "sites": [["Rb", "8d", 0.1234, 0.0314, 0.2188], ["Te", "4c", 0.0139, 0.25, 0.7024], ["Te", "4c", 0.2413, 0.25, 0.7822], ["Te", "4c", 0.376, 0.25, 0.1744]], "relaxed_in": "r²SCAN+rVV10", "starting_structure": "a measured one from the Crystallography Open Database"}, "ground_state": {"method": "r²SCAN+rVV10", "program": "our DFT code", "energy_above_hull_meV_per_atom": 0, "magnetic_order": "none"}, "notes_on_the_results": {"notes": ["As the Fermi level rises through the gap, the defect's charge goes from 0 to −2. (0/−2) lies 1.36 eV above the valence-band top and 0.03 eV below the conduction-band bottom. It takes more than one electron at once (negative U), and there the charge −1 lies 0.40 eV higher. No positive state was found to be stable in the gap.", "Counting from the valence-band top, the study from r²SCAN+rVV10's energies, in the same gap, has (0/−2) at 1.27 eV.", "At a charge of 0, it has 1 Te at 2.63 Å, where Te had 1 Te at 2.84 Å. At a charge of −2, it has 1 Te at 2.73 Å, where Te had 1 Te at 2.84 Å (of which 1 Te is now 4.23 Å away), and lies 0.4 Å off the site, and one Te atom has moved 1.4 Å away from the defect's site.", "That near the conduction-band bottom, and at so high a charge, (0/−2) may not lie in the gap at all, given the error of the correction for the cell's size."], "on_the_method": {"known_error": "This sort of defect wasn't checked systematically, but donors' levels deeper than 0.1 eV were 0.3 eV from measured ones on average, and anion vacancies' 0.5 eV."}}, "run_times": {"this_property": ["Our DFT code, r²SCAN single point, 2 runs (20 atoms): 14 s (16 k-points) and 23 s (48 k-points) on 4 vCPUs.", "Our DFT code, r²SCAN single point with band energies, 4 runs (20 atoms, 36 k-points): from 42 s (bands at 4 k-points) to 93 s (bands at 19 k-points) on 4 vCPUs, summing to 5.1 min.", "Our DFT code, HSE06 single point with band energies (20 atoms, 10 k-points, bands at 4 k-points): 2.5 min on 32 vCPUs (Intel Xeon).", "Our DFT code, r²SCAN single point with band energies (20 atoms, 30 k-points, bands at 4 k-points): 60 s on 4 vCPUs (Intel Xeon).", "Our DFT code, r²SCAN DFPT Γ-point phonons, permittivity and Born charges with their ground state (20 atoms, 36 k-points, 108-point k-mesh for the density and further k-points of its own for the field's response): 11 min on 16 vCPUs (Intel Xeon).", "pydefect, finite-size charge corrections, 22 runs: 2 to 5 s each on 4 vCPUs (AMD EPYC), summing to 70 s.", "Its runs, timed or not, include those on the perfect crystal, and the semilocal search for the defect's structures."]}}